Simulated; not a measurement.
{"formula": "V4Mo2Ga3C3", "space_group": "C2/c", "property": "electric field gradients and quadrupole couplings", "method": {"name": "r²SCAN", "program": "dft", "known_error": "In our tests on 74 crystals, 83 quadrupole couplings of various elements lay typically 10% from the measured ones, and within 25% four times in five, though small ones can be far off."}, "notes": ["The gradients are for atoms at rest. Vzz is the tensor's principal value of largest size. A coupling is the size of eQVzz/h, for the isotope's tabulated quadrupole moment Q (Stone, IAEA, INDC(NDS)-0833, 2021). A site's number counts its element's sites in the structure's order."], "structure": {"cell": {"a": 8.913, "b": 5.148, "c": 13.148, "beta": 103.04}, "sites": [["V", "8f", 0.1118, 0.0855, 0.0853], ["V", "8f", 0.2227, 0.0821, 0.4147], ["Mo", "8f", 0.0519, 0.418, 0.9093], ["Ga", "4e", 0, 0.933, 0.25], ["Ga", "8f", 0.1753, 0.4082, 0.2506], ["C", "4c", 0.25, 0.25, 0], ["C", "8f", 0.0862, 0.2414, 0.5]], "relaxed_in": "r²SCAN", "starting_structure": "a calculated one from the Open Quantum Materials Database"}, "values": {"sites": {"V1": {"Vzz_1e21_V_per_m2": 0.82, "asymmetry": 0.47, "isotope": "51V", "quadrupole_coupling_size_MHz": 1.04, "highest_NQR_line_MHz": 0.217}, "V2": {"Vzz_1e21_V_per_m2": 0.81, "asymmetry": 0.54, "isotope": "51V", "quadrupole_coupling_size_MHz": 1.02, "highest_NQR_line_MHz": 0.211}, "Mo": {"Vzz_1e21_V_per_m2": 2.36, "asymmetry": 0.24, "isotope": "95Mo", "quadrupole_coupling_size_MHz": 1.26, "highest_NQR_line_MHz": 0.372}, "Ga1": {"Vzz_1e21_V_per_m2": -12.3, "asymmetry": 0.06, "Vzz_axis": "at 39° to its shortest bond (to V)", "isotope": "69Ga", "quadrupole_coupling_size_MHz": 50.7, "highest_NQR_line_MHz": 25.4}, "Ga2": {"Vzz_1e21_V_per_m2": -12.2, "asymmetry": 0.06, "Vzz_axis": "at 38° to its shortest bond (to V)", "isotope": "69Ga", "quadrupole_coupling_size_MHz": 50.6, "highest_NQR_line_MHz": 25.3}, "C1": {"Vzz_1e21_V_per_m2": 0.19, "asymmetry": 0.36}, "C2": {"Vzz_1e21_V_per_m2": -0.12, "asymmetry": 0.69}}}, "ground_state": {"method": "r²SCAN", "program": "dft", "energy_above_hull_meV_per_atom": 29, "magnetic_order": "none"}, "notes_on_the_results": {"notes": ["By Löwdin's projections, Ga1's p orbital along the axis of Vzz holds 0.99 electrons, and the two across it 0.67 each on average; Ga2's p orbital along the axis of Vzz holds 0.99 electrons, and the two across it 0.67 each on average. These counts move charge from anions to cations, so they compare only between sites with like neighbours, and to about 0.03 electron. In our tests such counts followed large changes of a gradient, but not always those of about 10%.", "At V1, V2, Mo, C1 and C2, a coarser mesh of k-points may change the gradient by up to a quarter, or by 0.04 × 10²¹ V/m² where it is small."]}, "run_times": {"this_property": ["r²SCAN single point with electric field gradients, 2 runs (24 atoms): 39 s (676 k-points) and 41 s (300 k-points) on 16 vCPUs.", "r²SCAN single point (24 atoms, 300 k-points): 39 s on 16 vCPUs (AMD EPYC).", "Together these used 32 vCPU-minutes."]}}